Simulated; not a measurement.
{"formula": "IrSbTe", "space_group": "P2_13", "property": "infrared spectrum", "method": {"name": "r²SCAN, from the harmonic vibrations at Γ and the Born charges", "program": "dft", "known_error": "In our tests of r²SCAN on 200 measured infrared and Raman lines of 41 crystals, half of the frequencies were within 1.6% and nine in ten within 7%, soft ones worst, but no intensity was compared with a measurement."}, "notes": ["By symmetry, the optical modes are 3A + 3E, seen in Raman spectra alone; and 8T, seen in both Raman and infrared spectra.", "Only a few kinds of bond are examined in naming a mode's motion, so it may also stretch others.", "The lines are at their harmonic, transverse frequencies. Stability away from Γ wasn't calculated. Intensities are areas, averaged over directions and for a mole of the formula as it's written. A relative one has the largest as 100, and is null where symmetry forbids the line. Only the main shares of the kinetic energy are given.", "The values leave out spin–orbit coupling."], "caution": "The crystal's structure or ground state is in some doubt; see the notes after the results.", "values": {"infrared_active_lines": 8, "strongest_line_cm-1": 199, "its_intensity_km_per_mol": 495, "total_intensity_km_per_mol": 685, "highest_polar_longitudinal_frequency_cm-1": 219, "lines": [{"frequency_cm-1": 95, "symmetry": "T", "relative_intensity": 4, "raman_active": true, "kinetic_energy": "Ir 42%, Te 30%, Sb 29%"}, {"frequency_cm-1": 96, "symmetry": "A", "relative_intensity": null, "raman_active": true, "kinetic_energy": "Ir 35%, Te 34%, Sb 31%"}, {"frequency_cm-1": 110, "symmetry": "E", "relative_intensity": null, "raman_active": true, "kinetic_energy": "Ir 61%, Sb 21%, Te 18%"}, {"frequency_cm-1": 143, "symmetry": "T", "relative_intensity": 21, "raman_active": true, "kinetic_energy": "Ir 73%, Sb 15%"}, {"frequency_cm-1": 147, "symmetry": "A", "relative_intensity": null, "raman_active": true, "kinetic_energy": "Ir 64%, Sb 22%"}, {"frequency_cm-1": 148, "symmetry": "T", "relative_intensity": 4, "raman_active": true, "kinetic_energy": "Ir 62%, Sb 23%, Te 15%"}, {"frequency_cm-1": 154, "symmetry": "E", "relative_intensity": null, "raman_active": true, "kinetic_energy": "Te 61%, Sb 38%", "motion": "stretches Ir–Te"}, {"frequency_cm-1": 161, "symmetry": "T", "relative_intensity": 2, "raman_active": true, "kinetic_energy": "Te 66%, Sb 33%", "motion": "stretches Ir–Te"}, {"frequency_cm-1": 182, "symmetry": "T", "relative_intensity": 1, "raman_active": true, "kinetic_energy": "Te 71%, Ir 19%", "motion": "stretches Ir–Te"}, {"frequency_cm-1": 183, "symmetry": "A", "relative_intensity": null, "raman_active": true, "kinetic_energy": "Te 52%, Sb 48%"}, {"frequency_cm-1": 191, "symmetry": "T", "relative_intensity": 2, "raman_active": true, "kinetic_energy": "Sb 68%, Te 17%", "motion": "stretches Ir–Sb"}, {"frequency_cm-1": 194, "symmetry": "E", "relative_intensity": null, "raman_active": true, "kinetic_energy": "Sb 41%, Ir 38%, Te 21%", "motion": "stretches Ir–Sb and Ir–Te"}, {"frequency_cm-1": 199, "symmetry": "T", "relative_intensity": 100, "raman_active": true, "kinetic_energy": "Sb 41%, Ir 40%, Te 19%", "motion": "stretches Ir–Sb and Ir–Te"}, {"frequency_cm-1": 207, "symmetry": "T", "relative_intensity": 4, "raman_active": true, "kinetic_energy": "Sb 54%, Te 42%"}]}, "structure": {"cell": {"a": 6.448}, "sites": [["Ir", "4a", 0.0021, 0.0021, 0.0021], ["Sb", "4a", 0.6268, 0.6268, 0.6268], ["Te", "4a", 0.3749, 0.3749, 0.3749]], "relaxed_in": "r²SCAN", "starting_structure": "a calculated one from the Materials Project"}, "ground_state": {"method": "r²SCAN", "program": "dft", "energy_above_hull_meV_per_atom": 0, "magnetic_order": "none"}, "notes_on_the_results": {"notes": ["The Born charges, as means over directions and each element's atoms, are −4.75 for Ir, 3.42 for Sb and 1.33 for Te. A line's dipole needn't follow from the mean Born charges, since their principal values run from −6.04 to −4.11 for Ir. A flat surface's strongest phonon polariton, at which the permittivity is −1, lies at 218 cm⁻¹.", "The remaining notes are on the crystal's structure and ground state.", "Without spin–orbit coupling, a narrow gap in r²SCAN of a compound of Sb, Te, Hg or Tl can be too wide as well as too narrow."]}, "run_times": {"this_property": ["r²SCAN DFPT Γ-point phonons, permittivity and Born charges with their ground state (12 atoms, 5×5×5 k-mesh, further k-points of its own for the field's response): 53 s on 16 vCPUs (AMD EPYC)."]}}